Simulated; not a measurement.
{"formula": "CaBi2O4", "space_group": "C2/m", "property": "phonon spectrum", "method": {"name": "harmonic phonons by finite displacements in r²SCAN+rVV10", "program": "The DFT code for the forces and phonopy 4.13 for the dynamical matrices, with our own scripts for the force constants, their interpolation and the sums", "known_error": "In our tests of r²SCAN on insulators without moments, the highest optical frequency at Γ, without any longitudinal shift, was typically 1.3% from the measured one (91 crystals) and the entropy at 298 K 1.2% (62), with nine in ten within about 6 and 4%, but one soft polar mode was 30% too low. Those tests had phonopy's usual interpolation, and not this one, which hasn't been tested against measurement. It's least sure for the softest sound waves, which it can make too stiff or too soft, and so for the displacements, above all in layers, chains or molecules."}, "notes": ["The force constants are from frozen waves at 6 distinct wavevectors, on a superlattice that is at least 7 Å across. One further wave was calculated apart, and the interpolation doesn't use it.", "The LO–TO splitting is from Born charges and ε∞ found by perturbation theory with r²SCAN.", "The optical frequencies at Γ are without the shift of the longitudinal modes.", "The sums over the modes are given whether or not the crystal survives to each temperature, and leave out anharmonicity and thermal expansion.", "An instability between the calculated wavevectors could be missed, as could a weak one to a uniform strain.", "The Debye temperature is that of a Debye spectrum with the same mean frequency, and can lie far from the usual one, which rests on the sound waves.", "Wavevectors q are in the reciprocal axes of the conventional cell.", "The vibrations are calculated without spin–orbit coupling, which can shift them with such heavy atoms.", "The remaining notes are on the crystal's structure and ground state.", "Without spin–orbit coupling, a wide gap in r²SCAN+rVV10 of an oxide of Bi is typically within about 10% of the measured edge of absorption."], "caution": "Some of these results are doubtful; see the notes after them.", "structure": {"cell": {"a": 11.121, "b": 3.51, "c": 6.598, "beta": 113.29}, "sites": [["Ca", "2a", 0, 0, 0], ["Bi", "4i", 0.2093, 0, 0.726], ["O", "4i", 0.1849, 0, 0.3251], ["O", "4i", 0.3677, 0, 0.0448]], "relaxed_in": "r²SCAN+rVV10", "starting_structure": "a calculated one from the Materials Project"}, "values": {"has_imaginary_modes": false, "highest_frequency_cm-1": 575, "optical_frequencies_at_gamma_cm-1": [64, 104, 106, 116, 137, 250, 261, 290, 298, 338, 341, 383, 402, 405, 414, 449, 479, 514], "highest_longitudinal_frequency_at_gamma_cm-1": 575, "frequencies_at_zone_boundary_cm-1": {"q = (1, 0, 1/2)": [29, 29, 63, 75, 93, 111, 153, 162, 264, 281, 294, 337, 355, 358, 366, 401, 424, 449, 457, 518, 520], "q = (1/2, 1/2, 1/2)": [32, 65, 91, 106, 113, 141, 155, 246, 253, 257, 273, 286, 310, 331, 332, 392, 396, 437, 445, 513, 514], "q = (0, 0, 1/2)": [33, 47, 56, 77, 86, 120, 124, 164, 276, 277, 292, 297, 338, 360, 395, 423, 423, 437, 448, 492, 565], "q = (1, 0, 0)": [37, 41, 54, 67, 89, 124, 153, 164, 220, 244, 282, 299, 341, 377, 384, 407, 412, 453, 457, 483, 549], "q = (1/2, 1/2, 0)": [57, 79, 89, 105, 120, 143, 151, 225, 237, 255, 275, 312, 318, 347, 351, 396, 398, 427, 447, 496, 516]}, "dispersion_cm-1": {"(ζ, 0, 0)": {"ζ = 0": [0, 0, 0, 64, 104, 109, 116, 137, 261, 264, 291, 297, 341, 376, 383, 402, 414, 444, 449, 479, 564], "ζ = 1/4*": [14, 16, 27, 63, 97, 118, 121, 135, 259, 260, 290, 298, 341, 376, 383, 403, 413, 446, 450, 480, 562], "ζ = 1/2*": [25, 29, 50, 59, 91, 130, 135, 135, 247, 255, 286, 299, 341, 377, 383, 405, 412, 448, 453, 480, 558], "ζ = 3/4*": [33, 38, 56, 64, 89, 125, 148, 154, 230, 248, 284, 299, 341, 377, 384, 406, 412, 451, 456, 482, 552], "ζ = 1": [37, 41, 54, 67, 89, 124, 153, 164, 220, 244, 282, 299, 341, 377, 384, 407, 412, 453, 457, 483, 549]}, "(0, ζ, 0)": {"ζ = 0": [0, 0, 0, 64, 104, 106, 135, 137, 250, 290, 297, 338, 341, 368, 402, 405, 414, 449, 479, 514, 536], "ζ = 1/4*": [26, 61, 84, 110, 115, 119, 148, 207, 248, 256, 265, 319, 354, 362, 372, 389, 407, 439, 458, 508, 527], "ζ = 1/2*": [58, 79, 93, 100, 123, 141, 153, 229, 235, 251, 277, 313, 319, 347, 349, 385, 414, 420, 448, 503, 509], "ζ = 3/4*": [42, 73, 85, 88, 106, 113, 157, 217, 260, 270, 278, 304, 340, 358, 360, 381, 397, 437, 478, 504, 506], "ζ = 1": [37, 41, 54, 67, 89, 124, 153, 164, 220, 244, 282, 299, 341, 377, 384, 407, 412, 453, 457, 483, 549]}, "(0, 0, ζ)": {"ζ = 0": [0, 0, 0, 64, 104, 116, 137, 165, 261, 277, 294, 297, 341, 383, 402, 404, 414, 449, 462, 479, 566], "ζ = 1/8*": [13, 17, 25, 64, 102, 116, 134, 165, 262, 277, 292, 299, 341, 379, 399, 408, 416, 447, 459, 483, 566], "ζ = 1/4*": [24, 32, 47, 62, 99, 118, 129, 165, 268, 277, 291, 299, 340, 370, 396, 414, 419, 444, 453, 488, 566], "ζ = 3/8*": [31, 42, 58, 65, 94, 119, 124, 165, 273, 277, 291, 298, 339, 363, 395, 420, 422, 440, 449, 491, 565], "ζ = 1/2": [33, 47, 56, 77, 86, 120, 124, 164, 276, 277, 292, 297, 338, 360, 395, 423, 423, 437, 448, 492, 565]}}, "density_of_states": {"bin_width_cm-1": 40, "percent_of_modes": [4, 9, 12, 9, 2, 3, 11, 8, 9, 10, 8, 6, 7, 3, 0]}, "mean_frequency_cm-1": 273, "mean_frequency_by_element_cm-1": {"Ca": 228, "Bi": 106, "O": 368}, "debye_temperature_of_the_mean_frequency_K": 524, "widest_gap_cm-1": 0, "zero_point_energy_meV_per_atom": 50.8, "vibrational_free_energy_meV_per_atom": {"50 K": 50, "100 K": 47, "200 K": 33, "298 K": 10, "600 K": -98, "1000 K": -300}, "vibrational_entropy_J_per_K_mol_atoms": {"50 K": 3.4, "100 K": 8.6, "200 K": 18.2, "298 K": 26.0, "600 K": 41.9, "1000 K": 54.3}, "isochoric_heat_capacity_J_per_K_mol_atoms": {"50 K": 5.1, "100 K": 10.3, "200 K": 17.7, "298 K": 21.0, "600 K": 23.8, "1000 K": 24.5}, "isochoric_specific_heat_at_298_K_J_per_g_K": 0.282, "mean_on_site_force_constant_N_per_m": {"Ca": 141, "Bi": 223, "O": 138}, "rms_displacement_along_one_axis_at_298_K_Å": null, "rms_displacement_along_one_axis_at_0_K_Å": null, "rms_displacement_by_axis_at_298_K_Å": null}, "measured": ["Measured on CaBi2O4 (C2/c): heat capacity 151.3 J/(mol K), or 21.61 J/(K·mol of atoms) (298.15 K).", "Measured on CaBi2O4 (C2/c): heat capacity 151.3 J/(mol K) (298.15 K).", "Measured on CaBi2O4 (C2/c): standard entropy 188.5 J/(mol K) (298.15 K, low-temperature heat capacity)."], "ground_state": {"method": "r²SCAN+rVV10", "program": "dft", "energy_above_hull_meV_per_atom": 24, "magnetic_order": "none"}, "notes_on_the_results": {"notes": ["For the interpolation, each force constant, apart from the dipoles' part, which is summed by Ewald's method, is shared among its pair's periodic images, with weights that fall as the seventh power of their distance, and the shares are then adjusted to meet Born and Huang's conditions of rotational invariance and zero stress. That leaves the modes at the superlattice's own wavevectors as they were calculated.", "Calculated apart, the lowest mode is 23 cm⁻¹ at q = (1/8, 1/8, 0), where the interpolation gives 16.", "No mode is imaginary at the wavevectors that were calculated. Between them the interpolation dips to 24i cm⁻¹ in a few modes, which is probably its own error. Calculated directly at q = (1, 1/3, −1/2), where it gave 22i, the lowest mode is 40 cm⁻¹.", "The zone's boundary is listed only where a wave doubles the cell. The softest mode there has 90% of its kinetic energy on Bi, and moves the atoms mostly along b. Bi moves furthest.", "The spectrum has no gap wider than 6 cm⁻¹.", "The displacements are unsettled and may be far off, and the sums at 50 to 200 K are less sure than the rest, since they rest on the longest waves, which the interpolation makes too soft.", "The dispersion's lines are in the reciprocal axes of the conventional cell, and run from Γ up to the wave that doubles the primitive cell. A point with * is interpolated, which is least sure for the lowest branches, and can make a real mode imaginary, or an imaginary one real. At ζ = 0 the longitudinal modes have their shift for that direction. On a superlattice under 10 Å across, a low mode with * can be off by half or more, as one was in our test of HfVGe. Here the interpolation may well make the lowest modes too soft.", "The remaining notes are on the crystal's structure and ground state.", "The crystal's relaxation began in space group C2/m with 14 atoms in the primitive cell, and ended within 0.03 Å of a smaller cell in that group.", "The crystal lies 24 meV per atom above another structure of this formula, one from the Materials Project in space group C2/c."]}, "run_times": {"this_property": ["r²SCAN+rVV10 single point, 19 runs (7 atoms): from 16 s (240 k-points) to 33 s (256 k-points) on 4 vCPUs (AMD EPYC), summing to 7.3 min.", "r²SCAN+rVV10 single point, 65 runs: from 10 s (14 atoms, 128 k-points) to 96 s (56 atoms, 30 k-points) on 16 vCPUs (AMD EPYC), summing to 31 min.", "r²SCAN DFPT permittivity and Born charges with their ground state (7 atoms, 120 k-points, further k-points of its own for the field's response): 10 s on 16 vCPUs (AMD EPYC).", "phonopy, phonon spectrum and thermal properties from given force constants (7 atoms): 3 s on 4 vCPUs (Intel Xeon).", "phonopy, phonon spectrum and thermal properties from given force constants (7 atoms): 16 s on 1 vCPU (Intel Xeon).", "phonopy, phonon density of states from given force constants (7 atoms): 7 s on 1 vCPU (Intel Xeon).", "phonopy, phonon dispersion from given force constants (7 atoms): 1 s on 1 vCPU (Intel Xeon).", "Together these used 8.7 vCPU-hours."]}}